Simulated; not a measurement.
{"formula": "GeTe", "space_group": "R3m", "property": "a dopant's or impurity's charge states, levels and formation energy", "of": {"defect": "Zn on Ge's site"}, "series": ["Guests on Ge's site in GeTe (R3m)", "Zn on Ge's site in different crystals"], "results": {"r²SCAN+rVV10": {"method": {"name": "r²SCAN+rVV10 supercell at one k-point, searched from several starting structures in PBEsol, corrected for its size, and set against HSE06's band edges, with the energies of the states that are stable or nearly so from a larger supercell of 100 atoms at four k-points", "program": "VASP 6.6.1 for the supercells and the alignment of the band edges, and our DFT code for the host's permittivities, gap in HSE06 and competing phases, with our own scripts for the search, the relaxations and the size correction", "known_error": "As it's run here, against 16 measured levels of s and p elements on a site (12 in Si or Ge), this method was 0.09 eV off on average, or 7% of the gap (34% at worst), where guessing mid-gap is 31% off. That passed our mark. It gave no value for 2 more. For impurities of all sorts it missed our pass mark in Ge, since it lacked over a fifth of the levels and it often mistook the change from one guest to another: 29 levels were 24% of the gap off on average, and mostly too high. The tests of the method as it's run here weren't blind: the calculation, and our rules for which values count, were refined after results on those cases had been seen, though nothing was fitted to them. Formation energies were checked only for 8 interstitial 3d metals in Si, and were 0.43 eV (16%) from measured ones on average, and mostly too low.", "formation_energies": "They are VASP's, all lowered by 0.03 eV, which is our DFT code's difference from it on single points at a charge of 0, each with its own elements. That is because VASP's PAW files here are lighter."}, "values": {"host_band_gap_in_HSE06_eV": 0.72, "stable_charges": [0], "further_charges_may_be_stable": true, "transition_levels": [], "formation_energy_with_fermi_level_at_valence_band_top_eV": {"0": 0.61}, "formation_energy_with_fermi_level_in_mid_gap_eV": 0.61, "growth_for_these_energies": {"favours_the_defect": "most", "chemical_potentials_from_elements_at_0_K_eV": {"Zn": -1.07, "Ge": -0.08}, "in_equilibrium_with": ["solid ZnTe from the Materials Project"]}}, "bader_charges": {"method": "Bader's partition of r²SCAN+rVV10's density in our DFT code, on VASP's structures and spins, in units of e. They are usually much smaller than formal charges.", "by_the_cell's_charge": {"0": {"guest": 0.57, "atom_that_it_replaces": 0.39, "nearest_neighbours": [{"element": "Te", "count": 3, "mean_charge": -0.44, "in_the_perfect_crystal": -0.39}]}}}, "second_code": {"method": "Our DFT code repeated the stable states in r²SCAN+rVV10 as single points on VASP's structures and spins, with its own PAW files and its own energies of the elements. It then searched each for a lower electronic state, with the spin free and the atoms held. The structures, the band edges, any change in a larger supercell and any hydrogen-like estimate are taken from the first calculation, so those aren't checked.", "formation_energy_from_the_elements_in_mid_gap": {"VASP_eV": -0.34, "dft_eV": -0.37, "difference_as_percent": -8.5}, "search_by_charge": {"0": "It found no state more than 0.05 eV lower."}}}, "HSE06": {"method": {"name": "HSE06 supercell at one k-point, with the atoms relaxed from where r²SCAN+rVV10 left them after a search in PBEsol, and corrected for its size, with r²SCAN+rVV10's changes of energy in a larger supercell of 100 atoms at four k-points", "program": "Our DFT code, after the semilocal runs in VASP 6.6.1, with our own scripts for the search, the relaxations and the size correction", "known_error": "As it's run here, against 18 measured levels of s and p elements on a site (13 in Si or Ge), this method was 0.08 eV off on average, or 9% of the gap (36% at worst), and mostly too high, where guessing mid-gap is 32% off. That passed our mark. For impurities of all sorts it missed our pass mark in Ge, since it lacked over a fifth of the levels and it often mistook the change from one guest to another: 30 levels were 24% of the gap off on average, and mostly too high. The tests of the method as it's run here weren't blind: the calculation, and our rules for which values count, were refined after results on those cases had been seen, though nothing was fitted to them."}, "values": {"host_band_gap_eV": 0.72, "stable_charges": [0], "further_charges_may_be_stable": true, "transition_levels": []}}, "DD-RSH-CAM": {"method": {"name": "DD-RSH-CAM supercell at one k-point, with the atoms relaxed from where r²SCAN+rVV10 left them after a search in PBEsol, and corrected for its size, with r²SCAN+rVV10's changes of energy in a larger supercell of 100 atoms at four k-points", "program": "Our DFT code, after the semilocal runs in VASP 6.6.1, with our own scripts for the search, the relaxations and the size correction", "known_error": "As it's run here, against 16 measured levels of s and p elements on a site (13 in Si or Ge), this method was 0.10 eV off on average, or 10% of the gap (42% at worst), and mostly too high, where guessing mid-gap is 31% off. That passed our mark. It gave no value for 2 more. For impurities of all sorts it missed our pass mark in Ge, since it lacked over a fifth of the levels and it often mistook the change from one guest to another: 30 levels were 23% of the gap off on average, and mostly too high. The tests of the method as it's run here weren't blind: the calculation, and our rules for which values count, were refined after results on those cases had been seen, though nothing was fitted to them."}, "values": {"host_band_gap_eV": 0.54, "stable_charges": [0], "further_charges_may_be_stable": true, "transition_levels": []}}}, "agreement": "The functionals r²SCAN+rVV10, HSE06 and DD-RSH-CAM agree that this defect stays neutral, with no donor or acceptor level. Further charges may be stable in each. These results aren't independent: the hybrids start from r²SCAN+rVV10's structures and spins, or from each other's, and try no other charge, and r²SCAN+rVV10 takes HSE06's band edges.", "formation_energy_from_the_elements_in_mid_gap": {"about": "The guest comes from its element at 0 K, and any atom that it replaces returns to its own, so no compound limits their chemical potentials. The Fermi level is in the middle of HSE06's gap, and each method has its own lowest charge there. The elements have r²SCAN's structures and magnetic orders in each method, but for weak moments and moves worth under 0.05 eV, and any change that r²SCAN found in a larger supercell is added in each. Unless it's noted otherwise, the r²SCAN and rev-vdW-DF2 values are VASP's, shifted by our DFT code's difference from it on single points in r²SCAN. The HSE06 value comes from the same code and supercells as its levels, with no dispersion forces. The rev-vdW-DF2 value comes from single points in VASP on r²SCAN's structures and spins, at each charge within 0.5 eV of the lowest in r²SCAN. HSE06's and rev-vdW-DF2's formation energies haven't been checked against measurements.", "r²SCAN+rVV10": {"program": "VASP, shifted towards our DFT code", "charge": 0, "energy_eV": -0.37}, "HSE06": {"program": "our DFT code", "charge": 0, "energy_eV": -0.49, "by_charge_with_fermi_level_at_valence_band_top_eV": {"0": -0.49}}, "rev-vdW-DF2": {"program": "VASP, shifted towards our DFT code", "charge": 0, "energy_eV": -0.04}, "agreement": {"on_the_sign": "too near zero to tell", "spread_eV": 0.45, "spread_as_percent_of_the_mean_size": 150}}, "explaining_quantities": {"about": "These are for the first supercell, and the charges that came out stable, except those whose energy is only an estimate. Each functional relaxes from the last one's structure, and stops once it's predicted to gain under 8 meV more (16 in r²SCAN, after its first step), so distances may be a few hundredths of an Å off its own minimum, or still the last one's. One k-point can split bonds that should be equal, by as much as 6% for a soft centre in a narrow gap, and so a splitting of that size doesn't show a real distortion. A guest's move off its site may be false too. Orbitals are Kohn–Sham ones at the supercell's one k-point, which misses the band edges, and count from that functional's own valence-band top with no correction for the cell's charge, so they aren't transition levels. The nearest atoms needn't all be bonded.", "host_band_edges_on_r²SCAN+rVV10's_structure_with_the_mean_potentials_aligned": {"r²SCAN+rVV10": {"valence_band_top_eV": 0.0, "conduction_band_bottom_eV": 0.52}, "HSE06": {"valence_band_top_eV": -0.11, "conduction_band_bottom_eV": 0.61}}, "host_static_permittivity_in_r²SCAN_principal_values": [39.2, 105.8, 105.8], "r²SCAN+rVV10": {"moments_and_shares": "within VASP's atomic spheres", "nearest_atoms_of_the_replaced_atom_Å": {"Te": [2.8, 2.86, 2.86, 3.17, 3.18, 3.23]}, "by_charge": {"0": {"no_atom_moved_in_this_functional": true, "nearest_atoms_Å": {"Te": [2.64, 2.64, 2.66, 3.39, 3.52, 3.53]}, "guest_off_its_site_Å": 0.47, "largest_move_of_a_host_atom_Å": 0.1, "the_cell's_moment_μB": 0, "highest_filled_orbital": {"eV": -0.42, "percent_on_the_guest": 1}, "lowest_empty_orbital": {"eV": 0.65, "percent_on_the_guest": 18}}}}, "HSE06": {"moments_and_shares": "Hirshfeld's and Voronoi's, in our DFT code", "nearest_atoms_of_the_replaced_atom_Å": {"Te": [2.8, 2.86, 2.86, 3.18, 3.18, 3.23]}, "by_charge": {"0": {"nearest_atoms_Å": {"Te": [2.65, 2.65, 2.66, 3.44, 3.55, 3.56]}, "guest_off_its_site_Å": 0.5, "largest_move_of_a_host_atom_Å": 0.11, "the_cell's_moment_μB": 0, "highest_filled_orbital": {"eV": -0.49, "percent_on_the_guest": 1}, "lowest_empty_orbital": {"eV": 0.93, "percent_on_the_guest": 17}}}}, "DD-RSH-CAM": {"moments_and_shares": "Hirshfeld's and Voronoi's, in our DFT code", "nearest_atoms_of_the_replaced_atom_Å": {"Te": [2.81, 2.87, 2.87, 3.17, 3.17, 3.22]}, "by_charge": {"0": {"nearest_atoms_Å": {"Te": [2.69, 2.69, 2.7, 3.4, 3.5, 3.51]}, "guest_off_its_site_Å": 0.45, "largest_move_of_a_host_atom_Å": 0.11, "the_cell's_moment_μB": 0, "highest_filled_orbital": {"eV": -0.47, "percent_on_the_guest": 1}, "lowest_empty_orbital": {"eV": 0.69, "percent_on_the_guest": 17}}}}}, "structure": {"host": {"relaxed_in": "r²SCAN+rVV10", "relaxed_by": "our DFT code", "cell": {"a": 4.171, "c": 10.808}, "sites": [["Ge", "3a", 0, 0, 0], ["Te", "3a", 0, 0, 0.4678]], "starting_structure": "a calculated one from the Materials Project"}, "defect_in_r²SCAN+rVV10": {"supercell_vectors_Å": [[0.0, 0.0, -10.808], [10.428, 6.021, -3.603], [0.0, -12.042, -3.603]], "the_16_nearest_atoms_from_the_guest_by_charge_Å": {"0": [["Te", 2.1, -1.25, 1.0], ["Te", -0.03, 2.45, 1.0], ["Te", -2.13, -1.23, 1.0], ["Te", 1.96, 1.12, -2.54], ["Te", -2.14, 1.16, -2.54], ["Te", -0.06, -2.44, -2.55], ["Ge", 2.0, 1.15, 3.18], ["Ge", -2.19, 1.11, 3.14], ["Ge", -0.13, -2.46, 3.15], ["Ge", 2.01, 3.59, -0.51], ["Ge", 4.13, -0.06, -0.5], ["Ge", -2.15, 3.55, -0.48], ["Ge", 2.01, -3.65, -0.48], ["Ge", -4.27, -0.05, -0.47], ["Ge", -2.17, -3.69, -0.48], ["Te", -0.07, -0.05, 4.66]]}}}, "notes": {"on all the methods": ["Charges from +2 to −2 were calculated, in a supercell of 50 atoms whose images lie 10.8 Å apart. There, at one mean-value k-point, away from Γ, VASP relaxed 58 defect structures with PBEsol, and then, with r²SCAN+rVV10, the best at each charge that the defect held. A relaxation stops, often at its first step in the second functional, once it is predicted to gain under 4 meV more in the first or 8 meV in the second (16 after its first step), and that gain is counted. One that runs out of steps may have up to 50 meV left. The size correction (after Kumagai and Oba) uses a static permittivity of 39 to 106 by axis. Of the structures in PBEsol, 28 began from random distortions, at charges of 0, −1 and −2. Where PBEsol left other forms near the best there, the lowest few were relaxed in r²SCAN+rVV10 too. Last, three in PBEsol began from the best structure of a nearby charge. That stage found no clearly lower state that is counted. Since the first supercell's size can decide between close structures, one more of them, at a charge of 0, was relaxed in r²SCAN+rVV10 in a larger one too. No clearly lower state came of that.", "An electron that might trap itself beside it wasn't sought.", "Only the nearest neighbours are listed, so longer bonds may be left out.", "Every value leaves out spin–orbit coupling, which in r²SCAN+rVV10 narrows the host's gap by 0.10 eV (20%).", "The host was relaxed with its symmetry kept. On a coarser k-mesh that both codes took, VASP's gap with the supercell's PAW files differs from our DFT code's in HSE06 by −0.020 eV (−2.7%), and in DD-RSH-CAM by +0.030 eV (+5.5%).", "DD-RSH-CAM's share of exact exchange comes from the electronic permittivity in r²SCAN, and wasn't made self-consistent. Fitted to the screening in the random-phase approximation on r²SCAN's bands, its inverse range is 1.21 Å⁻¹.", "The search can still miss a lower structure. In 91 settled defects of a random sample, twelve further random starting structures at each charge that they held lowered the least energy at some Fermi level by over 0.1 eV in 11, in r²SCAN's first supercell. The median of those falls was 0.4 eV (17% of the gap), and the largest 1.9 eV. Counting unstable charges too, 27 of 424 states fell by over 0.1 eV. This record's values include no such further random structures.", "To scale any error here, 0.1 eV is 14% of this crystal's gap in HSE06. The tests and other runs of ours that the methods' notes cite mostly used earlier builds of the programs."], "on r²SCAN+rVV10": ["Aligned by the mean electrostatic potential, HSE06's valence-band top lies 0.11 eV below r²SCAN+rVV10's, and its conduction-band bottom 0.09 eV above r²SCAN+rVV10's, whose gap is 0.52 eV with the supercell's settings. Unless it is said below, a deep level stays put while those edges move, so its depth changes by that edge's shift.", "With r²SCAN+rVV10, VASP also relaxed the states that are stable or nearly so in a larger supercell, of 100 atoms whose images lie 14.0 Å apart, and corrected them likewise. That changed their energies by −0.10 eV at 0. In that cell they and the perfect crystal were last relaxed with four k-points in place of one, which by itself changed their energies by up to 0.01 eV. One k-point had distorted the perfect crystal there, by 0.06 Å (root mean square), which the four undid. The first supercell keeps such a distortion, of 0.04 Å in r²SCAN+rVV10, so its structures are less sure. The results include those changes, while the structures are the first cell's. Any other charge takes the change of the nearest one that was repeated. Counting from the valence-band top, the first cell alone gave no level in the gap. A still larger cell might move the formation energy by up to as much again, either way.", "The defect is neutral at every Fermi level, with no level in the gap.", "At a charge of 0, it has 4 Te at 2.64 to 3.39 Å, where Ge had 6 Te at 2.81 to 3.23 Å (of which 2 Te are now 3.52 Å away), and lies 0.5 Å off the site.", "These further numbers aren't settled. A state at a charge of −2 isn't counted, since a carrier is too loosely held for this method to be trusted on its energy. If it is counted, then by r²SCAN+rVV10's own states, at 0, −1 and −2, (0/−2) lies 0.07 eV below the conduction-band bottom. A carrier in a wide orbital is counted from its band edge there, and moves with it from r²SCAN to HSE06. The energy of so spread an electron depends on the cell. At its one k-point, the perfect crystal's lowest empty level lies 0.34 eV above the conduction-band bottom.", "The chemical potentials rest on energies at 0 K in r²SCAN+rVV10, by our DFT code, of the elements, the host and any competing phases, each relaxed within its symmetry and searched for lower magnetic states in small cells. Those phases were picked from lists of known and predicted crystals by earlier calculations and learned potentials' estimates, so one may have been missed. Unmeasured cells that seem to be only the host with a little of the guest weren't counted.", "The formation energy depends only on the difference between the two chemical potentials, and other pairs may give the same."], "on HSE06": ["Our DFT code then relaxed the perfect cell and three of the defect's structures in HSE06, on the same lattice but without dispersion forces. The perfect cell's atoms moved by up to 0.01 Å, which gained 0.01 eV, and the defect's structures were given the same moves beforehand. The valence-band top and the gap of 0.72 eV are HSE06's by our DFT code for the crystal's own cell, whose atoms were relaxed likewise, but on a k-mesh and with its symmetry kept. That hardly changed the gap.", "At each structure's end our DFT code searched for a lower electronic state, with the net spin free. The atoms were held in that search, so it can miss a state that is lower only once they have moved. For the states that count it found none more than 0.03 eV lower.", "With r²SCAN+rVV10, VASP also relaxed the states that are stable or nearly so in a larger supercell, of 100 atoms whose images lie 14.0 Å apart, and corrected them likewise. That changed their energies by −0.10 eV at 0. In that cell they and the perfect crystal were last relaxed with four k-points in place of one, which by itself changed their energies by up to 0.01 eV. One k-point had distorted the perfect crystal there, by 0.06 Å (root mean square), which the four undid. The first supercell keeps such a distortion, of 0.04 Å in r²SCAN+rVV10, so its structures are less sure. HSE06 wasn't run in that cell, and its energies at those charges are given the same changes. Any other charge takes the change of the nearest one that was repeated.", "The defect is neutral at every Fermi level, with no level found in the gap. No positive state was found to be stable in the gap. No negative state was found to be stable in the gap.", "Counting from the valence-band top, the study from r²SCAN+rVV10's energies, in the same gap, has no level in the gap.", "At a charge of 0, it has 3 Te at 2.66 Å, where Ge had 6 Te at 2.81 to 3.24 Å (of which 3 Te are now 3.44 to 3.56 Å away), and lies 0.5 Å off the site.", "The defect's own relaxation in HSE06 gained 0.01 eV at 0.", "These further numbers aren't settled. States at a charge of −1 and −2 aren't counted, since a carrier is held only weakly or loosely, and a distortion that wasn't calculated might trap it. If they are counted, then by HSE06's own states, at 0, −1 and −2, (0/−2) lies 0.09 eV below the conduction-band bottom, and the uncounted state at a charge of −1 misses being stable by 0.01 eV. The energy of so spread an electron depends on the cell. At its one k-point, the perfect crystal's lowest empty level lies 0.38 eV above the conduction-band bottom, and the electron gains up to 0.10 eV by exchange with itself."], "on DD-RSH-CAM": ["Our DFT code then relaxed the perfect cell and three of the defect's structures in DD-RSH-CAM, on the same lattice but without dispersion forces. The perfect cell's atoms moved by up to 0.01 Å, which gained 0.01 eV, and the defect's structures were given the same moves beforehand. The valence-band top and the gap of 0.54 eV are DD-RSH-CAM's by our DFT code for the crystal's own cell, whose atoms were relaxed likewise, but on a k-mesh and with its symmetry kept. That narrowed the gap by 0.01 eV. DD-RSH-CAM's share of exact exchange falls from 100% at short range to 3% at long range, which is the inverse of the crystal's electronic permittivity, and is half way between at 0.4 Å.", "At each structure's end our DFT code searched for a lower electronic state, with the net spin free. The atoms were held in that search, so it can miss a state that is lower only once they have moved. For the states that count it found none more than 0.03 eV lower.", "With r²SCAN+rVV10, VASP also relaxed the states that are stable or nearly so in a larger supercell, of 100 atoms whose images lie 14.0 Å apart, and corrected them likewise. That changed their energies by −0.10 eV at 0. In that cell they and the perfect crystal were last relaxed with four k-points in place of one, which by itself changed their energies by up to 0.01 eV. One k-point had distorted the perfect crystal there, by 0.06 Å (root mean square), which the four undid. The first supercell keeps such a distortion, of 0.04 Å in r²SCAN+rVV10, so its structures are less sure. DD-RSH-CAM wasn't run in that cell, and its energies at those charges are given the same changes. Any other charge takes the change of the nearest one that was repeated.", "The defect is neutral at every Fermi level, with no level found in the gap. No positive state was found to be stable in the gap. No negative state was found to be stable in the gap.", "Counting from the valence-band top, the study from r²SCAN+rVV10's energies, in HSE06's gap of 0.7 eV, has no level in the gap.", "At a charge of 0, it has 4 Te at 2.69 to 3.40 Å, where Ge had 6 Te at 2.82 to 3.22 Å (of which 2 Te are now 3.51 Å away), and lies 0.5 Å off the site.", "The defect's own relaxation in DD-RSH-CAM gained 0.02 eV at 0.", "These further numbers aren't settled. States at a charge of −1 and −2 aren't counted, since a carrier is held only weakly or loosely, and a distortion that wasn't calculated might trap it. If they are counted, then by DD-RSH-CAM's own states, at 0, −1 and −2, (0/−1) lies 0.08 eV below the conduction-band bottom, and (−1/−2) lies 0.07 eV below the conduction-band bottom. The energy of so spread an electron depends on the cell. At its one k-point, the perfect crystal's lowest empty level lies 0.37 eV above the conduction-band bottom, and the electron gains up to 0.05 eV by exchange with itself."]}, "run_times": ["HSE06 single point, with a search for lower states, in our DFT code (50 atoms): 18 s on one H200.", "HSE06 relaxation, with a search for lower states, in our DFT code, 3 runs (50 atoms): 9 to 18 s each on one H200.", "HSE06 band edges of the host in our DFT code (2 atoms): 6 s on 16 vCPUs (AMD EPYC).", "HSE06 relaxation of the host's own cell in our DFT code (2 atoms): 12 s on 8 vCPUs (AMD EPYC).", "HSE06 band edges of the host in our DFT code (2 atoms): 37 s on 8 vCPUs (Intel Xeon).", "HSE06 relaxation, with a search for lower states, in our DFT code (50 atoms): 226 s on 8 vCPUs (AMD EPYC).", "DD-RSH-CAM single point, with a search for lower states, in our DFT code (50 atoms): 15 s on one H200.", "DD-RSH-CAM relaxation, with a search for lower states, in our DFT code, 2 runs (50 atoms): 11 to 18 s each on one H200.", "DD-RSH-CAM band edges of the host in our DFT code (2 atoms): 9 s on 16 vCPUs (AMD EPYC).", "DD-RSH-CAM relaxation of the host's own cell in our DFT code (2 atoms): 9 s on 8 vCPUs (AMD EPYC).", "DD-RSH-CAM band edges of the host in our DFT code (2 atoms): 42 s on 8 vCPUs (Intel Xeon).", "DD-RSH-CAM relaxation, with a search for lower states, in our DFT code, 2 runs (50 atoms): 225 to 302 s each on 8 vCPUs (AMD EPYC, Intel Xeon).", "HSE06 single point of a reference in our DFT code, 2 runs (2 atoms): 15 to 16 s each on 8 vCPUs (AMD EPYC).", "r²SCAN+rVV10 single point, with a search for lower states, in our DFT code, 2 runs (50 atoms): 38 to 54 s each on 8 vCPUs (AMD EPYC, Intel Xeon).", "r²SCAN+rVV10 single point of a reference in our DFT code, 2 runs (2 atoms): 5 to 6 s each on 8 vCPUs (AMD EPYC, Intel Xeon)."]}